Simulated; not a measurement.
{"formula": "Ba3PaPu2O9", "space_group": "C2/m", "property": "magnetic ground state among collinear orders", "method": {"name": "r²SCAN", "program": "dft", "known_error": "On compounds of Ce, Yb and the actinides in our tests, it told rightly whether a magnet has a net moment or is an antiferromagnet in 29 of 41, and gave moments to 30 of 43 that have no magnetic order."}, "notes": ["The moments are spins alone, and a site's is that within a sphere whose radius is about 0.4 of its atom's shortest bond.", "A label such as O1 counts that element's sites, in the structure's order.", "The values with spin–orbit coupling rest on a further run, with no atom moved and the spins started along c. All the others leave it out. A small change in an actinide's spin doesn't show that the coupling matters little.", "Few compounds of Pa have been made, so a missing competing phase is likelier than usual.", "A partly filled 5f shell has several states in r²SCAN, and a calculation can end in one that is up to 0.1 eV per atom above the lowest, with another gap and another ranking of the magnetic orders. An order of the 5f electrons can distort a crystal far more here than it really does: in our tests it strained a cubic one by 3.5%.", "The moments on plutonium are the spins alone, without the orbital moment, which opposes the spin and is usually as large or larger. The real moments on plutonium, and their order, may be quite different, or they may vanish.", "r²SCAN puts the filled 5f levels of plutonium too high and the empty ones too low, so the real gap may be much wider than r²SCAN's, as it was by 1.5 to 2 eV in our tests of three dioxides."], "caution": "Some of these results are doubtful; see the notes after them.", "values": {"magnetic_order": "antiferromagnetic", "kind_of_order_is_decided_in_this_method": true, "net_moment_μB_per_formula_unit": 0.0, "site_moments_μB": {"Pu": [3.88, -3.88], "O1": [0.07, -0.07]}, "with_spin_orbit": {"sizes_of_spin_moments_μB": {"Pu": 3.7}}, "without_it_on_the_same_k_points": {"sizes_of_spin_moments_μB": {"Pu": 3.88}}, "list_of_orders_from_another_structure_or_filling": [{"order": "the ground state's order (spins opposed in none of the Pu–Pu pairs at 4.39 Å, all at 4.52 Å, 1/3 at 6.20 Å, none at 6.22 Å and all at 6.25 Å)", "energy_meV_per_magnetic_atom": -3.3}, {"order": "spins opposed in none of the Pu–Pu pairs at 4.39 Å, half at 4.52 Å, 1/3 at 6.20 Å, all at 6.22 Å and half at 6.25 Å", "energy_meV_per_magnetic_atom": -1.9}, {"order": "parallel spins", "energy_meV_per_magnetic_atom": 0}, {"order": "spins opposed in none of the Pu–Pu pairs at 4.39 Å, none at 4.52 Å, all at 6.20 Å, none at 6.22 Å and none at 6.25 Å", "energy_meV_per_magnetic_atom": 0.6}, {"order": "spins opposed in all of the Pu–Pu pairs at 4.39 Å, all at 4.52 Å, all at 6.20 Å, none at 6.22 Å and none at 6.25 Å", "energy_meV_per_magnetic_atom": 46}]}, "structure": {"cell": {"a": 10.842, "b": 6.223, "c": 7.707, "beta": 90.76}, "sites": [["Ba", "2a", 0, 0, 0], ["Ba", "4i", 0.3364, 0, 0.3089], ["Pa", "2c", 0, 0, 0.5], ["Pu", "4i", 0.3373, 0, 0.8276], ["O", "2b", 0, 0.5, 0], ["O", "4e", 0.25, 0.25, 0], ["O", "4i", 0.1905, 0, 0.6055], ["O", "8j", 0.0463, 0.2441, 0.3119]], "relaxed_in": "r²SCAN", "starting_structure": "a calculated one from the Alexandria database"}, "ground_state": {"method": "r²SCAN", "program": "dft", "energy_above_hull_meV_per_atom": 27}, "notes_on_the_results": {"notes": ["By their coarse meshes of k-points, the list's energies can be several meV off.", "The runs in the list of orders had another structure, spin state or filling of the orbitals than the ground state, so their energies don't measure the coupling of its spins.", "The crystal's relaxation began in space group P-3m1 with 15 atoms in the primitive cell, and didn't keep that symmetry.", "Spins are parallel out to 4.39 Å, and opposed in all of the Pu–Pu pairs at 4.52 Å and in 1/3 at 6.20 Å. The pairs that O bridges at over 140° are Pu–O–Pu at 4.39 Å (180°), all parallel; and Pu–O–Pu at 4.52 Å (180°), all opposed.", "This is the lowest state found from 19 collinear starts. The list's distances and energies, per Pu, are from rougher runs with fewer k-points, on one structure close to the final one. With the two compared states relaxed and with the full k-points, this state lies 3.0 meV per Pu below parallel spins. The list leaves out further states, from +19.4 up. In the list, the state at +46 is a metal.", "The starting structure's symmetry leaves electrons in a partly filled degenerate level, so strains that split it were tried too, and led to this state.", "Parallel spins gain 248 meV per Pu on leaving the crystal's symmetry, under which the electrons share a degenerate level's orbitals equally. That comes from filling some of those orbitals rather than others, together with the distortion, and mostly from the filling if the atoms hardly move. The comparison of the orders allows for it.", "Spin–orbit coupling, which the search of orders leaves out, splits an f shell's levels by itself, so the real crystal may gain nothing by distorting."]}}